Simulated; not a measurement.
{"formula": "KErCl4", "space_group": "C2/c", "property": "band gap", "method": {"name": "HSE06, without phonons or spin–orbit coupling", "program": "our DFT code"}, "notes": ["HSE06's band edges were sought on its k-mesh, at points where the ground state's bands lie at or near their edges, and where its own levels pointed to a narrower gap. So a place that symmetry doesn't fix is usually taken from those bands, and is only rough.", "Real 4f levels can lie within the gap, and absorb light below it.", "Coordinates of k are in the reciprocal axes of the conventional cell.", "The remaining notes are on the crystal's structure and ground state.", "Er is calculated as trivalent, with its 4f electrons held in the core, so their moment and levels are left out. Its PAW file is pslibrary's, regenerated with an added f projector that was set by agreement with VASP."], "caution": "The crystal's structure or ground state is in some doubt; see the notes after the results.", "values": {"band_gap_eV": 6.43, "gap_type": "indirect", "valence_top_at": "Γ", "conduction_bottom_at": "near k = (0.24, 1, −0.42)", "least_direct_gap_eV": 6.48, "least_direct_gap_at": "near k = (0.08, 1, −0.42)"}, "structure": {"cell": {"a": 7.446, "b": 17.299, "c": 6.343, "beta": 110.94}, "sites": [["K", "4e", 0, 0.1828, 0.25], ["Er", "4e", 0, 0.4294, 0.25], ["Cl", "8f", 0.2073, 0.4535, 0.6744], ["Cl", "8f", 0.2382, 0.3288, 0.2256]], "relaxed_in": "r²SCAN+rVV10", "starting_structure": "a calculated one from the Alexandria database"}, "ground_state": {"method": "r²SCAN+rVV10", "program": "our DFT code", "energy_above_hull_meV_per_atom": 54, "band_gap_eV": 5.55, "magnetic_order_without_4f_moments": "none"}, "notes_on_the_results": {"notes": ["The remaining notes are on the crystal's structure and ground state.", "Another structure of this formula, one built by analogy with a form of NaErCl₄, in space group P2/c, lies 9 meV per atom below the crystal."], "on_the_method": {"known_error": "In our tests on 19 halides to which it gave over 6 eV, HSE06 was 2 eV narrower than the measured gap on average."}}, "run_times": {"this_property": ["Our DFT code, HSE06 single point with band energies (12 atoms, 20 k-points, bands at 5 k-points): 1.8 min on 16 vCPUs (Intel Xeon)."]}}